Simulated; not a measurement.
{"formula": "Sc3Te2S2", "space_group": "C2/m", "property": "relaxed structure and formation energy", "method": {"name": "r²SCAN", "program": "dft", "known_error": "On compounds other than oxides and halides in our tests, it missed measured formation enthalpies by 0.06 eV per atom and volumes by 1.6% on average. Its competing phases and elements may have used any of our builds. Put on one zero, their energies agreed within 0.13 meV per atom in nine of ten, but about one magnetic run in fifty ended in another state."}, "notes": ["A learned potential took the relaxation's first steps, and DFT finished it. No distortion of lower symmetry was looked for, except any that an order of spins or orbitals brings, so the crystal may be unstable against one.", "The values with spin–orbit coupling rest on a further run, with no atom moved. All the others leave it out.", "The hull is built from a list of measured and predicted phases of these elements, in the same method. Most of those were relaxed by a learned potential and then loosely by DFT, which in a few left the potential's cell as it was.", "In our tests the cohesive energies of 22 transition metals missed by 0.4 eV per atom on average, and a compound carries its elements' errors in proportion.", "The states at the Fermi level are averaged over about 0.1 eV.", "A label such as Sc1 counts that element's sites, in the structure's order.", "The formation energy is relative to hcp Sc (ferromagnetic in r²SCAN, unlike the real metal; the moments lower that metal by about 40 meV per Sc atom), trigonal Te and orthorhombic S₈.", "Our list of phases has no other structure of this formula, so none was compared."], "values": {"formation_energy_eV_per_atom": -1.795, "energy_above_hull_meV_per_atom": 51, "cohesive_energy_eV_per_atom": 5.01, "band_gap_eV": 0.0, "states_at_fermi_level_per_eV_per_atom": 0.3, "unenhanced_sommerfeld_coefficient_mJ_per_K2_per_mol_of_atoms": 0.7, "density_g_per_cm3": 4.52, "volume_Å3_per_atom": 23.83, "magnetic_order": "none", "formation_energy_with_spin_orbit_eV_per_atom": -1.79, "band_gap_with_spin_orbit_eV": 0.0, "states_at_fermi_level_with_spin_orbit_per_eV_per_atom": 0.3, "dimensions_of_bonding": 3, "is_polar": false, "nearest_neighbours_Å": {"Sc–S": 2.63, "Sc–Te": 2.86}, "neighbours": {"Sc1": "4 S at 2.66 Å and 2 Te at 2.86 Å [ScS₄Te₂ octahedron]", "Sc2": "3 S at 2.63 Å and 3 Te (2 at 2.88 and 1 at 2.93 Å) [ScS₃Te₃ octahedron, angles 83 to 95°]", "Te": "4 Sc (1 at 2.86, 2 at 2.88 and 1 at 2.93 Å)", "S": "5 Sc (3 at 2.63 and 2 at 2.66 Å)"}, "shortest_distances_of_other_pairs_Å": {"Sc–Sc": 3.66}, "lowest_mixture_of_other_formulas": [{"formula": "Sc5S6", "space_group": "C2/m", "share_of_atoms": 0.524, "formation_energy_eV_per_atom": -2.213, "structure_is_from": "Alexandria"}, {"formula": "Sc2Te3", "space_group": "Fddd", "share_of_atoms": 0.476, "formation_energy_eV_per_atom": -1.443, "structure_is_from": "the Materials Project"}], "energy_above_that_mixture_meV_per_atom": 51}, "structure": {"cell": {"a": 12.668, "b": 3.81, "c": 6.984, "beta": 98.27}, "sites": [["Sc", "2a", 0, 0, 0], ["Sc", "4i", 0.2413, 0, 0.7691], ["Te", "4i", 0.1199, 0, 0.3792], ["S", "4i", 0.3714, 0, 0.0984]], "relaxed_in": "r²SCAN", "before_relaxation": {"source": "a calculated one from the Alexandria database", "space_group": "C2/m", "cell": {"a": 12.659, "b": 3.808, "c": 6.99, "beta": 98.43}, "sites": [["Sc", "2a", 0, 0, 0], ["Sc", "4i", 0.2424, 0, 0.7708], ["Te", "4i", 0.1187, 0, 0.3811], ["S", "4i", 0.372, 0, 0.1008]]}}, "notes_on_the_results": {"notes": ["Through its 2 Te and 4 S, Sc1 shares edges with 8 Sc, and corners with 6 Sc (Sc–S/Te–Sc 174 to 180°). Through its 3 Te and 3 S, Sc2 shares edges with 9 Sc, and corners with 3 Sc (Sc–S/Te–Sc 174 to 180°).", "No lower state came from starting with parallel spins."]}, "run_times": {"relaxation_and_ground_state": ["The learned potential PET-MAD, first guess at the structure, which DFT may not use (7 atoms): 13 s on 4 vCPUs (AMD EPYC).", "r²SCAN single point, 4 runs (7 atoms): from 5 s (60 k-points, spin-polarised) to 17 s (200 k-points, spin-polarised, light settings) on 4 vCPUs (AMD EPYC), summing to 46 s.", "r²SCAN single point (7 atoms, 600 k-points): 9 s on 16 vCPUs (AMD EPYC).", "r²SCAN relaxation (7 atoms, 240 k-points, 5 steps): 8 s on 16 vCPUs (AMD EPYC).", "r²SCAN single point with band energies (7 atoms, 270 k-points, bands at 377 k-points): 8 s on 16 vCPUs (AMD EPYC).", "r²SCAN single point with density of states (7 atoms, 128 k-points, 1,024-point k-mesh for the density of states): 4 s on 16 vCPUs (AMD EPYC).", "r²SCAN+SOC single point with density of states (7 atoms, 128 k-points, 1,024-point k-mesh for the density of states): 21 s on 16 vCPUs (AMD EPYC).", "Together these used 17 vCPU-minutes."]}}